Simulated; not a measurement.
{"formula": "Rb3La2InS6", "space_group": "C2/m", "property": "spin–orbit splittings at the band edges", "method": {"name": "r²SCAN with spin–orbit coupling", "program": "dft", "known_error": "In our tests on 11 semiconductors with no atom heavier than tellurium, r²SCAN's split-off energies were typically 5% under the measured ones (in Carrier and Wei, arXiv:cond-mat/0403409), while its gaps are usually too narrow, and its spin splittings have had only one test against measurement (Sakano et al., arXiv:1205.3005)."}, "notes": ["The bands, and so the gap, were made self-consistent with spin–orbit coupling, with no atom moved.", "The crystal has an inversion, which with time reversal keeps every level twofold, so no band's spins are split.", "Coordinates of k are in the reciprocal axes of the conventional cell.", "The remaining notes are on the crystal's structure and ground state.", "The gap in r²SCAN+rVV10 is typically 20 to 30% too narrow, by our tests."], "values": {"r²SCAN_gap_without_the_coupling_eV": 2.43, "r²SCAN_gap_with_the_coupling_eV": 2.4, "valence_top_at": "Γ", "conduction_bottom_at": "near k = (0.66, 0.01, −0.55)", "valence_spin_splitting_meV": 0, "valence_spin_splitting_coefficient_α_eV_Å": 0, "conduction_spin_splitting_meV": 0, "conduction_spin_splitting_coefficient_α_eV_Å": 0}, "structure": {"cell": {"a": 7.208, "b": 12.489, "c": 8.013, "beta": 107.53}, "sites": [["Rb", "2a", 0, 0, 0], ["Rb", "4g", 0, 0.3308, 0], ["La", "4h", 0, 0.1663, 0.5], ["In", "2d", 0, 0.5, 0.5], ["S", "4i", 0.2525, 0, 0.6983], ["S", "8j", 0.2227, 0.3431, 0.6971]], "relaxed_in": "r²SCAN+rVV10", "starting_structure": "a calculated one from the Alexandria database"}, "ground_state": {"method": "r²SCAN+rVV10", "program": "dft", "energy_above_hull_meV_per_atom": 63, "magnetic_order": "none"}, "notes_on_the_results": {"notes": ["Without the coupling, neither edge is a threefold level that lies clear of the other bands, so no split-off energy is given."]}, "run_times": {"this_property": ["r²SCAN single point, 2 runs (12 atoms): 14 s (30 k-points) and 30 s (108 k-points) on 4 vCPUs (Intel Xeon).", "r²SCAN single point with band energies (12 atoms, 30 k-points, bands at 77 k-points): 12 s on 16 vCPUs (Intel Xeon).", "r²SCAN single point with band energies (12 atoms, 30 k-points, bands at 15 k-points): 14 s on 4 vCPUs (Intel Xeon).", "r²SCAN+SOC single point with band energies (12 atoms, 30 k-points, with a search for the band edges over many further k-points): 22 s on 16 vCPUs (Intel Xeon).", "Together these used 13 vCPU-minutes."]}}